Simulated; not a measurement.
{"material": "amorphous GeO₂", "defect": "F in place of O", "method": "These results are calculated by density functional theory, in the hybrid HSE06 unless a key names another functional. The film is modelled by 6 periodic cells, with no surface, which were chosen from 11 for a low energy and a wide gap. First the learned potential PET-MAD-S 1.6 quenched them from the melt at about 60 K/ps, with springs to keep hot anions from pairing. r²SCAN then aged each by keeping whichever of over 100 local disturbances lowered it, and r²SCAN+rVV10 relaxed it to zero stress. Plain r²SCAN then relaxed its atoms once more. Each site is a random O atom of a cell. The film only relaxes about the defect, and isn't melted or annealed with it, so an impurity that was there during growth may be bonded otherwise. Our plane-wave PAW DFT code relaxed each charge at fixed volume and spin, first in r²SCAN (500 eV) from distorted starts and from the neighbouring charges' structures, and then in HSE06 (450 eV) from the best of those, at the k-point (¼, ¼, ¼), with Γ too for the band edges. Spin–orbit coupling and zero-point motion are left out. Charged cells have Kumagai and Oba's correction, and vertical levels that of Gake et al., both in our own code, with the film's dielectric constants from perturbation theory in r²SCAN, at Γ in one to three of its cells.", "known_error": "In our tests, mostly on vacancies, H and main-group guests in oxides and nitrides, a site's thermodynamic level in HSE06 moved by 0.05 eV in VASP at the same structures (root mean square), by 0.2 in a cell four times as large, and by 0.2 with 60% more starts, which moved a mean of six sites by 0.1. Most hardly moved, and a few by 1 eV or more. Those starts moved HSE06's vertical levels by 0.4 eV, and formation energies in both HSE06 and r²SCAN by 0.2, apart from two sites in Si₃N₄. Where we compared them, HSE06's gaps of such cells lay from about 1.5 eV under measured ones (SiO₂ and AlN) to about 1 over (Nb₂O₅), so whether a level near an edge is in a real film's gap isn't settled.", "check_against_measurements": "In HSE06, eleven vertical levels in amorphous oxides were 0.9 eV from measured absorption, photoemission and detrapping energies (root mean square), which misses our bar of 0.6, though an absorption also has the attraction that these leave out. The error in a change was 1.2 eV, against 2.1 for predicting none. HSE06's thermodynamic levels in two silicate glasses failed against redox potentials in melts: under 80% of pairs were in order, and changes were worse than predicting none. A melt compensates each charge and these cells don't, and the errors follow the defect's charge, by about 1 eV for each unit.", "definitions": "A level is the Fermi level at which two relaxed charges are equal in energy, whatever barrier lies between them. A vertical level keeps the atoms of its first charge, and has no attraction between electron and hole. Each method's edges are its own highest filled and lowest empty levels of the same cell with nothing added. They can be tail states, and they and the film's own traps can lie on the miscoordinated atoms that a fast quench leaves. U is the level at which a charge gains an electron less that at which it loses one. It is given only at sites where every carrier is on or beside the defect, so its mean needn't be the difference of the mean levels. A carrier counts as spread if under about half of it lies in a sphere of 15 atoms' volume. So small a cell can't hold a shallow, hydrogen-like state. A state with no unpaired electron is spin-restricted. Each method has its own state of each charge, which is the lowest that it found, except that one with a spread carrier has to be 0.7 eV lower to count, and one with a carrier trapped elsewhere 0.5 eV. Charges that weren't tried can be lower, as the film itself can trap further carriers. A bond is any contact within 0.45 Å of the covalent radii's sum that no third atom bridges at over 80°. Formation energies have the Fermi level at the method's own valence edge, and exchange atoms with F₂ molecules and O₂ molecules. They leave out what the glass itself gained, where undoing the defect shows a gain.", "charges_tried": ["+1", "0", "−1"], "sites": 6, "levels": [{"charges": "+1/0", "above_valence_edge_in_hse06_ev": {"mean": 3.94, "standard_deviation": 0.49, "sites": 6}, "below_conduction_edge_in_hse06_ev": {"mean": 1.28, "standard_deviation": 0.52, "sites": 6}, "above_valence_edge_by_site_in_hse06_ev": [3.76, 3.86, 4.76, 3.59, 4.27, 3.43], "above_valence_edge_in_r2scan_ev": {"mean": 2.96, "standard_deviation": 0.48, "sites": 6}, "notes_on_hse06": ["At all 6 sites the spin changes on the atoms beside the F, and hardly on the F itself."]}, {"charges": "0/−1", "above_valence_edge_in_hse06_ev": {"mean": 3.66, "standard_deviation": 0.32, "sites": 6}, "below_conduction_edge_in_hse06_ev": {"mean": 1.57, "standard_deviation": 0.33, "sites": 6}, "above_valence_edge_by_site_in_hse06_ev": [3.7, 3.71, 3.76, 3.16, 3.47, 4.13], "above_valence_edge_where_all_carriers_are_on_or_beside_the_defect_in_hse06_ev": {"mean": 3.69, "standard_deviation": 0.4, "sites": 4}, "above_valence_edge_in_r2scan_ev": {"mean": 2.73, "standard_deviation": 0.31, "sites": 6}, "notes_on_hse06": ["At 4 of the 6 sites the spin changes on the atoms beside the F, and hardly on the F itself.", "At 2 of the 6 sites a carrier lies mainly on the film's atoms beyond the defect's first neighbours at charge −1, in a trap that the film has anyway or that the defect made."]}, {"charges": "+1/−1", "above_valence_edge_in_hse06_ev": {"mean": 3.8, "standard_deviation": 0.28, "sites": 6}, "below_conduction_edge_in_hse06_ev": {"mean": 1.42, "standard_deviation": 0.31, "sites": 6}, "above_valence_edge_by_site_in_hse06_ev": [3.73, 3.79, 4.26, 3.38, 3.87, 3.78], "above_valence_edge_where_all_carriers_are_on_or_beside_the_defect_in_hse06_ev": {"mean": 3.79, "standard_deviation": 0.36, "sites": 4}, "above_valence_edge_in_r2scan_ev": {"mean": 2.85, "standard_deviation": 0.27, "sites": 6}, "notes_on_hse06": ["At 2 of the 6 sites a carrier lies mainly on the film's atoms beyond the defect's first neighbours at charge −1, in a trap that the film has anyway or that the defect made."]}], "vertical_levels": [{"from_charge": "0", "to_charge": "+1", "above_valence_edge_in_hse06_ev": {"mean": 1.62, "standard_deviation": 0.52, "sites": 6}, "below_conduction_edge_in_hse06_ev": {"mean": 3.6, "standard_deviation": 0.57, "sites": 6}, "above_valence_edge_by_site_in_hse06_ev": [1.13, 1.5, 2.5, 1.12, 1.87, 1.59]}, {"from_charge": "0", "to_charge": "−1", "above_valence_edge_in_hse06_ev": {"mean": 5.44, "standard_deviation": 0.14, "sites": 5}, "below_conduction_edge_in_hse06_ev": {"mean": -0.2, "standard_deviation": 0.18, "sites": 5}, "above_valence_edge_by_site_in_hse06_ev": [5.33, 5.6, null, 5.25, 5.53, 5.49], "notes_on_hse06": ["At 4 of the 6 sites it lies within the conduction band.", "At 1 of the 6 sites there is no value, as a carrier lay away from the defect, the orbital nearest the gap wasn't the defect's, the changed state wasn't found on it, or a calculation failed. The mean leaves such sites out."]}, {"from_charge": "−1", "to_charge": "0", "above_valence_edge_in_hse06_ev": {"mean": 1.77, "standard_deviation": 0.77, "sites": 3}, "below_conduction_edge_in_hse06_ev": {"mean": 3.47, "standard_deviation": 0.8, "sites": 3}, "above_valence_edge_by_site_in_hse06_ev": [1.59, null, null, 1.11, null, 2.61], "notes_on_hse06": ["At 3 of the 6 sites there is no value, as a carrier lay away from the defect, the orbital nearest the gap wasn't the defect's, the changed state wasn't found on it, or a calculation failed. The mean leaves such sites out."]}], "u_by_charge_in_hse06_ev": {"0": {"mean": -0.2, "standard_deviation": 0.72, "sites": 4}}, "states_in_hse06": [{"charge": "+1", "sites_where_it_is_the_lowest_of_the_charges_tried_somewhere_in_the_gap": 6, "sites_by_unpaired_electrons": {"0": 6}, "bonds_of_the_added_F": {"Ge": {"mean_number": 1.7, "mean_length_angstrom": 1.87}}, "formation_energy_in_hse06_ev": {"mean": -3.15, "standard_deviation": 0.32, "sites": 6}, "formation_energy_in_r2scan_ev": {"mean": -2.25, "standard_deviation": 0.31, "sites": 6}}, {"charge": "0", "sites_by_where_its_carriers_lie": {"on or beside the defect": 6}, "sites_where_it_is_the_lowest_of_the_charges_tried_somewhere_in_the_gap": 1, "sites_by_unpaired_electrons": {"1": 6}, "sites_by_element_with_most_spin": {"Ge": 6}, "spin_on_the_added_F_where_the_state_has_unpaired_electrons": {"mean": 0.05, "standard_deviation": 0.03, "sites": 6}, "bonds_of_the_added_F": {"Ge": {"mean_number": 1.0, "mean_length_angstrom": 1.72}}, "formation_energy_in_hse06_ev": {"mean": 0.8, "standard_deviation": 0.21, "sites": 6}, "formation_energy_in_r2scan_ev": {"mean": 0.7, "standard_deviation": 0.2, "sites": 6}}, {"charge": "−1", "sites_by_where_its_carriers_lie": {"on or beside the defect": 4, "some trapped elsewhere in the film": 2}, "sites_where_it_is_the_lowest_of_the_charges_tried_somewhere_in_the_gap": 6, "sites_by_unpaired_electrons": {"0": 6}, "the_guests_spin_and_bonds_are_of": "the 4 of these sites with no carrier elsewhere", "bonds_of_the_added_F": {"Ge": {"mean_number": 1.0, "mean_length_angstrom": 1.75}}, "formation_energy_in_hse06_ev": {"mean": 4.46, "standard_deviation": 0.28, "sites": 6}, "formation_energy_in_r2scan_ev": {"mean": 3.44, "standard_deviation": 0.27, "sites": 6}}], "film": {"cells": 6, "atoms_in_a_cell": {"Ge": 36, "O": 72}, "atoms_of_all_its_cells_by_number_of_bonds_in_r2scan": {"Ge": {"4": 215, "5": 1}, "O": {"2": 431, "3": 1}}, "density_in_r2scan_rvv10_g_per_cm3": 3.62, "static_dielectric_constant_in_r2scan": 5.36, "electronic_dielectric_constant_in_r2scan": 2.6, "gap_in_hse06_ev": 5.22, "gap_in_r2scan_ev": 3.94, "cells_found_to_trap_one_hole_stably_with_nothing_added_in_hse06": "6 of 6", "level_of_that_hole_above_valence_edge_in_hse06_ev": {"mean": 0.5, "standard_deviation": 0.11, "sites": 6}, "cells_found_to_trap_one_electron_stably_with_nothing_added_in_hse06": "1 of 6"}, "run_times": ["a batch of r²SCAN relaxations in our DFT code, 100 runs (108 atoms): 17 to 1,112 s each on 16 vCPUs (AMD EPYC).", "a batch of r²SCAN single points in our DFT code, 6 runs (108 atoms): 11 to 20 s each on 16 vCPUs (AMD EPYC).", "a batch of HSE06 relaxations in our DFT code, 32 runs (2 to 108 atoms): 12 to 744 s each on 16 vCPUs (AMD EPYC).", "a batch of HSE06 single points in our DFT code, 12 runs (108 atoms): 38 to 1,145 s each on 16 vCPUs (AMD EPYC)."]}